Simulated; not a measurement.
{"formula": "RbNaZn2P2", "space_group": "P-3m1", "property": "point defect", "of": {"defect": "Mn on Zn's site"}, "method": {"name": "r²SCAN supercell at one k-point, searched from several starting structures in PBEsol, corrected for its size, and set against HSE06's band edges", "program": "VASP 6.6.1, with our DFT code for the band edges and the permittivity, and pydefect 0.10.1 for the correction", "known_error": "Twenty-nine levels of Ti to Cu, nearly all in tetrahedral semiconductors, were 0.2 eV from measured ones on average, but both in gaps of over 3.5 eV were 0.8 too high; formation energies were 0.5 eV off for Schottky and Frenkel pairs, nearly all in halides, and a like calculation of neutral oxygen vacancies was 0.8 eV off."}, "notes": ["Charges from +5 to −1 were calculated, in a supercell of 54 atoms whose images lie 11.9 Å apart. There, at one mean-value k-point, away from Γ, VASP relaxed 41 defect structures with PBEsol, and then, with r²SCAN, the best at each charge that the defect held. A relaxation stops, often at its first step in the second functional, once it is predicted to gain under 4 meV more in the first or 8 meV in the second, and that gain is counted. One that runs out of steps may have up to 50 meV left. The size correction (after Kumagai and Oba) uses a static permittivity of 8.8 to 13.1 by axis.", "Where Mn has a partly filled d or f shell, its levels are less sure, since r²SCAN misplaces such a shell.", "Only the nearest neighbours are listed, so longer bonds may be left out.", "The remaining notes are on the crystal's structure and ground state.", "The gap in r²SCAN is typically 20 to 30% too narrow, by our tests."], "caution": "Some of these results are doubtful; see the notes after them.", "values": {"host_band_gap_eV": 1.61, "stable_charges": [0], "transition_levels": [], "formation_energy_with_fermi_level_at_valence_band_top_eV": {"0": 0.96, "-1": 2.74}, "formation_energy_with_fermi_level_in_mid_gap_eV": 0.96, "growth_for_these_energies": {"favours_the_defect": "most", "chemical_potentials_from_elements_at_0_K_eV": {"Mn": -0.51, "Zn": -0.03}, "in_equilibrium_with": ["solid RbZnP (structure by analogy)", "solid NaMnP from the Materials Project"]}, "unpaired_electrons": {"0": 5}}, "structure": {"cell": {"a": 4.046, "c": 9.678}, "sites": [["Rb", "1a", 0, 0, 0], ["Na", "1b", 0, 0, 0.5], ["Zn", "2d", "1/3", "2/3", 0.2854], ["P", "2d", "1/3", "2/3", 0.7206]], "relaxed_in": "r²SCAN", "starting_structure": "a calculated one from the Open Quantum Materials Database"}, "ground_state": {"method": "r²SCAN", "program": "our DFT code", "energy_above_hull_meV_per_atom": 0, "magnetic_order": "none"}, "notes_on_the_results": {"notes": ["Aligned by the mean electrostatic potential, HSE06's valence-band top lies 0.30 eV below r²SCAN's, and its conduction-band bottom level with r²SCAN's, whose gap is 1.31 eV with the supercell's settings. Unless it is said below, a deep level stays put while those edges move, so its depth changes by that edge's shift.", "The defect is neutral at every Fermi level, with no level in the gap. No positive state was found to be stable in the gap (though +1 misses by under 0.01 eV). No negative state was found to be stable in the gap (though the crossing (0/−1) lies only 0.17 eV inside the conduction band).", "At a charge of 0, with five unpaired electrons and 96% of the atoms' spin on one Mn, it has 3 P at 2.39 Å, where Zn had 3 P at 2.34 Å.", "These numbers aren't settled, and are only for information. With the Fermi level at the valence-band top, the formation energy came out at 1.85 eV at a charge of +2 and 0.96 eV at +1.", "With the Fermi level at the valence-band top, the formation energy is 6.04 eV at a charge of +5 and 3.84 eV at +3. By these runs those charges are never stable, and in a larger cell the defect may not keep them.", "Elemental Mn is taken as antiferromagnetic, body-centred cubic δ-Mn. That came out below α-Mn, the real form at room temperature, in the collinear magnetic orders that we calculated."]}, "run_times": {"this_property": ["Our DFT code, r²SCAN single point (6 atoms, 72 k-points): 6 s on 4 vCPUs (Intel Xeon).", "Our DFT code, HSE06 single point with band energies (6 atoms, 144 k-points, bands at 4 k-points): 75 s on 16 vCPUs (Intel Xeon).", "Our DFT code, r²SCAN single point with band energies (6 atoms, 144 k-points, bands at 4 k-points): 6 s on 4 vCPUs (Intel Xeon).", "Our DFT code, r²SCAN DFPT Γ-point phonons, permittivity and Born charges with their ground state (6 atoms, 243 k-points, 576-point k-mesh for the density and further k-points of its own for the field's response): 56 s on 16 vCPUs (Intel Xeon).", "pydefect, finite-size charge corrections, 43 runs: 1 to 5 s each on 4 vCPUs (AMD EPYC), summing to 1.9 min.", "Its runs, timed or not, include those on the perfect crystal, and any on an element, but not those behind its hull of competing phases."]}}